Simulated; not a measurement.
{"formula": "CuIn2PS2", "space_group": "I-4m2", "property": "point defect", "of": {"defect": "interstitial H"}, "method": {"name": "r²SCAN supercell at one k-point, searched from several starting structures in PBEsol, corrected for its size, and set against HSE06's band edges", "program": "VASP 6.6.1, with our DFT code for the band edges and the permittivity, and pydefect 0.10.1 for the correction", "known_error": "Hydrogen's levels were 0.07 eV from measured ones on average in eight semiconductors; formation energies were 0.5 eV off for Schottky and Frenkel pairs, nearly all in halides, and a like calculation of neutral oxygen vacancies was 0.8 eV off."}, "notes": ["H₂ is taken as no richer than at 1000 K and 1 bar, and all else is at 0 K. Steam and hydrogen's other gaseous compounds are counted only as solids at 0 K, so in a crystal that hydrogen reduces easily the true formation energy is higher.", "The remaining notes are on the crystal's structure and ground state.", "r²SCAN puts Cu's and Ag's filled d levels too high, so such a compound's gap is typically 0.6 to 1.1 eV too narrow, and can close."], "caution": "Some of these results are doubtful; see the notes after them.", "values": {"host_band_gap_eV": 0.98, "stable_charges": [1, 0], "transition_levels": [{"charges": "+1/0", "above_valence_band_eV": 0.97, "below_conduction_band_eV": 0.01, "kind": "shallow donor"}], "formation_energy_with_fermi_level_at_valence_band_top_eV": {"+1": 0.74, "0": 1.7, "-1": 3.1}, "formation_energy_with_fermi_level_in_mid_gap_eV": 1.23, "growth_for_these_energies": {"favours_the_defect": "most", "chemical_potentials_from_elements_at_0_K_eV": {"H": -0.71}, "in_equilibrium_with": ["H₂ gas at 1000 K and 1 bar"]}}, "structure": {"cell": {"a": 4.039, "c": 16.707}, "sites": [["Cu", "2a", 0, 0, 0], ["In", "4e", 0, 0, 0.3409], ["P", "2c", 0, 0.5, 0.25], ["S", "4f", 0, 0.5, 0.5699]], "relaxed_in": "r²SCAN", "starting_structure": "a calculated one, made by putting other elements into a structure from the Materials Project or the Crystallography Open Database and relaxing it with the learned potential PET-OMat"}, "ground_state": {"method": "r²SCAN", "program": "our DFT code", "energy_above_hull_meV_per_atom": 16, "magnetic_order": "none"}, "notes_on_the_results": {"notes": ["Charges from +1 to −1 were calculated, in a supercell of 54 atoms whose images lie 12.0 Å apart. There, at one mean-value k-point, away from Γ, VASP relaxed eleven defect structures with PBEsol, and then, with r²SCAN, the best at each charge that the defect held. A relaxation stops, often at its first step in the second functional, once it is predicted to gain under 4 meV more in the first or 8 meV in the second, and that gain is counted. One that runs out of steps may have up to 50 meV left. The size correction (after Kumagai and Oba) uses a static permittivity of 11.1 to 11.8 by axis, from our DFT code's perturbation theory with r²SCAN. That functional gives this crystal a direct gap of only 0.22 eV, so the permittivity is a rough one, from a coarse k-mesh that avoids the points of high symmetry.", "Aligned by the mean electrostatic potential, HSE06's valence-band top lies 0.64 eV below r²SCAN's, and its conduction-band bottom 0.10 eV above r²SCAN's, whose gap is 0.24 eV with the supercell's settings. Unless it is said below, a deep level stays put while those edges move, so its depth changes by that edge's shift.", "The level (+1/0) is shallow: no deeper state of its electron was found by a search that began in PBEsol, and a hydrogen-like model with a calculated band mass of 0.11 free-electron masses binds it by roughly 0.011 eV. No negative state was found to be stable in the gap (though the crossing (+1/−1) lies only 0.21 eV inside the conduction band).", "At a charge of +1, it has 1 S at 1.39 Å.", "At a charge of −1 it or the atoms near it can rearrange, but the best such structure that was found misses being stable by 0.42 eV where it comes nearest: it has 2 In at 1.95 Å.", "Only its likeliest places were calculated, so a lower one may have been missed. With so narrow a gap in r²SCAN the bands are far from parabolic, so the band mass is rough, and so is a shallow level's depth. Only the nearest neighbours are listed, so longer bonds may be left out."]}, "run_times": {"this_property": ["Our DFT code, r²SCAN single point (6 atoms, 64 k-points): 7 s on 4 vCPUs (AMD EPYC).", "Our DFT code, HSE06 single point with band energies, 2 runs (6 atoms, 147 k-points): 39 s (bands at 1 k-point) and 53 s (bands at 3 k-points) on 16 vCPUs (AMD EPYC).", "Our DFT code, HSE06 single point (6 atoms, 147 k-points): 48 s on 16 vCPUs (Intel Xeon).", "Our DFT code, r²SCAN single point with band energies (6 atoms, 147 k-points, bands at 4 k-points): 7 s on 4 vCPUs (AMD EPYC).", "Our DFT code, r²SCAN DFPT permittivity and Born charges with their ground state (6 atoms, 64 k-points): 2.6 min on 4 vCPUs (AMD EPYC).", "Our DFT code, r²SCAN DFPT Γ-point phonons with their ground state (6 atoms, 64 k-points): 11 min on 4 vCPUs (AMD EPYC).", "pydefect, finite-size charge corrections, 11 runs: 2 to 3 s each on 4 vCPUs, summing to 23 s.", "Its runs, timed or not, include those on the perfect crystal, and any on an element, but not those behind its hull of competing phases."]}}